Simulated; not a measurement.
{"formula": "Y3Ag2Al7", "space_group": "R-3m", "property": "plasma frequency and Fermi velocity", "method": {"name": "r²SCAN", "program": "The DFT code and BoltzTraP2 26.3.1", "known_error": "In our tests on 28 metals, its plasma frequencies missed the measured ones by 13% in the median and were mostly too high, most of all in the magnets Fe and FeSn, at 1.7 and 2.6 times the measured."}, "notes": ["BoltzTraP2 interpolated the bands from 266 irreducible k-points. The sums over the Fermi surface are at 300 K, without spin–orbit coupling. The plasma frequency is Drude's, unscreened. All electrons are taken to have one mean free path λ, which isn't calculated. Correlations that make electrons heavier are left out."], "structure": {"cell": {"a": 5.536, "c": 26.248}, "sites": [["Y", "3a", 0, 0, 0], ["Y", "6c", 0, 0, 0.1423], ["Ag", "6c", 0, 0, 0.3356], ["Al", "3b", 0, 0, 0.5], ["Al", "18h", 0.1631, 0.8369, 0.2501]], "relaxed_in": "r²SCAN", "starting_structure": "a calculated one from the Materials Cloud three-dimensional crystals database, as copied in the data set Massive Atomic Diversity"}, "values": {"plasma_frequency_eV": 3.61, "rms_fermi_velocity_1e5_m_per_s": 5.3, "resistivity_times_mean_free_path_1e-16_ohm_m2": 21.5, "lowest_plasma_frequency_eV": 3.32, "highest_plasma_frequency_eV": 3.75, "resistivity_times_mean_free_path_along_best_axis_1e-16_ohm_m2": 19.9, "resistivity_times_mean_free_path_along_worst_axis_1e-16_ohm_m2": 25.7}, "ground_state": {"method": "r²SCAN", "program": "dft", "energy_above_hull_meV_per_atom": 0, "magnetic_order": "none"}, "notes_on_the_results": {"notes": ["The plasma frequency is 3.75 eV in the ab plane and 3.32 along c, with a root mean square of 3.61.", "The resistivity times λ is 19.9 × 10⁻¹⁶ Ω m² in the ab plane and 25.7 along c, with a harmonic mean of 21.5."]}, "run_times": {"this_property": ["r²SCAN single point with band energies (12 atoms, 196 k-points, bands at 42 k-points): 20 s on 4 vCPUs (AMD EPYC).", "r²SCAN single point with band energies, 4 runs (12 atoms, 196 k-points): from 5 s (bands at 98 k-points) to 18 s (bands at 320 k-points) on 16 vCPUs, summing to 49 s.", "BoltzTraP2, band interpolation and Boltzmann transport, 3 runs (12 atoms, 5 bands): from 2 s (42 irreducible k-points) to 3 s (266 irreducible k-points) on 4 vCPUs (AMD EPYC), summing to 8 s.", "Together these used 15 vCPU-minutes."]}}